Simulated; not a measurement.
{"formula": "LaPd4In6", "space_group": "I-42m", "property": "relaxed structure and formation energy", "method": {"name": "r²SCAN", "program": "dft", "known_error": "On alloys and other crystals with few anions or none in our tests, it missed measured formation enthalpies by 0.05 eV per atom and volumes by 1.5% on average. Its competing phases and elements may have used any of our builds. Put on one zero, their energies agreed within 0.13 meV per atom in nine of ten, but about one magnetic run in fifty ended in another state."}, "notes": ["A learned potential took the relaxation's first steps, and DFT finished it. No distortion of lower symmetry was looked for, except any that an order of spins or orbitals brings, so the crystal may be unstable against one.", "The hull is built from a list of measured and predicted phases of these elements, in the same method. Most of those were relaxed by a learned potential and then loosely by DFT, which in a few left the potential's cell as it was.", "In our tests the cohesive energies of 22 transition metals missed by 0.4 eV per atom on average, and a compound carries its elements' errors in proportion.", "The states at the Fermi level are averaged over about 0.1 eV.", "A label such as In1 counts that element's sites, in the structure's order.", "The formation energy is relative to double hcp La, fcc Pd (ferromagnetic in r²SCAN, unlike the real metal; the moments lower that metal by about 10 meV per Pd atom) and tetragonal In."], "caution": "Some of these results are doubtful; see the notes after them.", "structure": {"cell": {"a": 7.034, "c": 9.923}, "sites": [["La", "2a", 0, 0, 0], ["Pd", "8i", 0.1766, 0.1766, 0.424], ["In", "4c", 0, 0.5, 0], ["In", "8i", 0.174, 0.174, 0.7033]], "relaxed_in": "r²SCAN", "before_relaxation": {"source": "a calculated one from the Alexandria database", "space_group": "I-42m", "cell": {"a": 7.081, "c": 10.018}, "sites": [["La", "2a", 0, 0, 0], ["Pd", "8i", 0.1762, 0.1762, 0.4247], ["In", "4c", 0, 0.5, 0], ["In", "8i", 0.1746, 0.1746, 0.7046]]}}, "values": {"formation_energy_eV_per_atom": -0.628, "energy_above_hull_meV_per_atom": 25, "cohesive_energy_eV_per_atom": 3.78, "band_gap_eV": 0.0, "states_at_fermi_level_per_eV_per_atom": 0.33, "unenhanced_sommerfeld_coefficient_mJ_per_K2_per_mol_of_atoms": 0.77, "density_g_per_cm3": 8.48, "volume_Å3_per_atom": 22.31, "magnetic_order": "none", "dimensions_of_bonding": 3, "is_polar": false, "nearest_neighbours_Å": {"Pd–In": 2.65, "La–Pd": 3.3}, "neighbours": {"La": "4 Pd at 3.30 Å and 12 In (4 at 3.42, 4 at 3.52 and 4 at 3.82 Å)", "Pd": "6 In (1 at 2.65, 2 at 2.70 and 3 at 2.77 Å), 2 Pd at 2.91 Å and 1 La at 3.30 Å", "In1": "4 Pd at 2.70 Å, 4 In at 3.29 Å and 2 La at 3.52 Å", "In2": "4 Pd (1 at 2.65 and 3 at 2.77 Å), 3 In (2 at 3.29 and 1 at 3.46 Å) and 2 La at 3.42 and 3.82 Å [4 more In at 3.79 Å]"}, "lowest_mixture_of_other_formulas": [{"formula": "LaPd2In4", "space_group": "Pnma", "share_of_atoms": 0.455, "formation_energy_eV_per_atom": -0.688, "structure_is_by_analogy": true}, {"formula": "Pd2In3", "space_group": "P-3m1", "share_of_atoms": 0.39, "formation_energy_eV_per_atom": -0.556, "structure_is_from": "the Materials Project"}, {"formula": "LaPd3In2", "space_group": "Pnma", "share_of_atoms": 0.156, "formation_energy_eV_per_atom": -0.795, "structure_is_by_analogy": true}], "energy_above_that_mixture_meV_per_atom": 25}, "notes_on_the_results": {"notes": ["Another structure of this formula, one from Alexandria in space group P-6m2, lies 7 meV per atom below the crystal. That structure has a formation energy of −0.635 eV per atom and 20.9 Å³ per atom, and is listed with 11 atoms in its primitive cell. On its own mesh of k-points, that structure's gap is zero in r²SCAN.", "No lower state came from starting with parallel spins."]}, "run_times": {"relaxation_and_ground_state": ["The learned potential PET-MAD, first guess at the structure, which DFT may not use (11 atoms): 14 s on 4 vCPUs (Intel Xeon).", "r²SCAN single point, 5 runs (11 atoms): from 8 s (5×5×5 k-mesh, light settings) to 25 s (7×7×7 k-mesh) on 4 vCPUs (AMD EPYC), summing to 92 s.", "r²SCAN relaxation (11 atoms, 192 k-points, 4 steps): 9 s on 16 vCPUs (AMD EPYC).", "r²SCAN single point with band energies (11 atoms, 192 k-points, bands at 106 k-points): 18 s on 16 vCPUs (AMD EPYC).", "Together these used 14 vCPU-minutes."]}}